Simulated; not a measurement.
{"formula": "KSn2I5", "space_group": "I4/mcm", "property": "orbital make-up of the electronic states", "method": {"name": "r²SCAN+rVV10, with Löwdin's projections of the states", "program": "our DFT code", "known_error": "In our tests on 61 crystals, our DFT code and VASP agreed within 0.05 eV on a centre and 1 point on a share nine times in ten, but another choice of orbitals often changes a share by 10 to 60% of itself, and typically moves a centre by 0.1 eV, or by 0.3 for an early metal's d and 0.7 for a metal's p."}, "notes": ["Our DFT code projects the states on free atoms' orbitals, made orthogonal by Löwdin's method, and our own script averages over energy, so counts and shares are approximate.", "A shell's centre is the mean energy of the middle 80% of its filled states, over all its element's atoms, and its marks are the means around their 10% and 90% points. Its count includes its share of the bonds, so a formally empty shell has one too.", "Energies are from the valence-band top, and states are counted down to −17 eV. A shell may have gaps between its marks, so its centre is a mean and needn't be a level. Weight in a distant band can pull a mark far out, and the centre too.", "The shares of the highest filled and the lowest empty state are means over any states that are degenerate with them. Those within 0.3 eV can differ, since a flatter band nearby can outweigh that state.", "The rest of the states lies in shells that aren't named, such as most elements' outer s, or in no orbital, as between the atoms. Most metals' empty p shells aren't projected on, so their neighbours' counts and shares take in part of that weight.", "These states are calculated without spin–orbit coupling, which would split I 5p and Sn 5p.", "The remaining notes are on the crystal's structure and ground state.", "The gap of a halide in r²SCAN+rVV10 is typically 25 to 35% too narrow, by our tests.", "With spin–orbit coupling a gap in r²SCAN+rVV10 is usually too narrow, so it needn't be nearer the real one than the gap without."], "structure": {"cell": {"a": 8.832, "c": 15.467}, "sites": [["K", "4a", 0, 0, 0.25], ["Sn", "8h", 0.1759, 0.6759, 0], ["I", "4c", 0, 0, 0], ["I", "16l", 0.1588, 0.6588, 0.3603]], "relaxed_in": "r²SCAN+rVV10", "starting_structure": "a calculated one from the Materials Project"}, "values": {"filled_shells": {"K 3p": {"electrons_per_atom": 6.0, "centre_eV": -13.19, "lower_mark_eV": -13.2, "upper_mark_eV": -13.1}, "Sn 5s": {"electrons_per_atom": 1.9, "centre_eV": -5.34, "lower_mark_eV": -7.5, "upper_mark_eV": -0.6}, "Sn 5p": {"electrons_per_atom": 1.7, "centre_eV": null, "lower_mark_eV": null, "upper_mark_eV": -1.0}, "I 5p": {"electrons_per_atom": 5.3, "centre_eV": -1.62, "lower_mark_eV": -3.6, "upper_mark_eV": -0.5}}, "shares_within_0.3_eV_of_the_valence_band_top_percent": {"I 5p": 77, "Sn 5s": 16, "Sn 5p": 6, "the rest": 1}, "shares_within_0.3_eV_of_the_conduction_band_bottom_percent": {"Sn 5p": 91, "I 5p": 5, "the rest": 4}, "shares_of_the_highest_filled_state_percent": {"I 5p": 79, "Sn 5s": 15, "Sn 5p": 5, "the rest": 1}, "shares_of_the_lowest_empty_state_percent": {"Sn 5p": 96, "I 5p": 1, "the rest": 3}}, "ground_state": {"method": "r²SCAN+rVV10", "program": "our DFT code", "energy_above_hull_meV_per_atom": 4, "magnetic_order": "none"}, "notes_on_the_results": {"notes": ["Part of Sn 5p lies far down, among the s bands, which pull its lower mark down to −11.0 eV, and can pull its centre too, which comes out at −3.29 eV, so neither is given as a value.", "The highest energy at which K 3p holds most of the states is −13.13 eV, and the next band begins 0.25 eV above that."]}, "run_times": {"this_property": ["Our DFT code, r²SCAN+rVV10 single point with density of states (16 atoms, 4×4×4 k-mesh, 8×8×8 k-mesh for the density of states): 48 s on 16 vCPUs (AMD EPYC)."]}}